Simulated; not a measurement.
{"formula": "Ca3Mn2O7", "space_group": "I4/mmm", "property": "refractive index and optical absorption", "method": {"name": "r²SCAN+U by independent particles, moved to HSE06's gap, without excitons, local fields, phonons or spin–orbit coupling", "program": "dft", "known_error": "We have no test on magnets, and in our tests on 54 other crystals with direct gaps over 1.2 eV, it missed the refractive index measured below the gap by 3% on average."}, "notes": ["In a magnet one shift for all transitions is crude, and those within an ion's own shell, which colour many such crystals, are missing.", "The onsets share the error of HSE06's gap. In our tests on 44 magnetic insulators of 3d metals, HSE06 missed the measured gap, mostly an edge of absorption, by 0.7 eV on average, and was usually too wide.", "The remaining notes are on the crystal's structure and ground state.", "A real form can lie above another if it is made at high pressure or temperature. DFT can also misrank two forms, as r²SCAN puts rutile above anatase, and hcp Co above bcc.", "In our tests on oxides, the gap in r²SCAN with a U missed measured ones by 0.5 eV on average, and was about as often too wide as too narrow.", "r²SCAN+U can choose the wrong magnetic order, or give one to a crystal that really has none."], "caution": "The crystal's structure or ground state is in some doubt; see the notes after the results.", "structure": {"cell": {"a": 3.713, "c": 19.227}, "sites": [["Ca", "2a", 0, 0, 0], ["Ca", "4e", 0, 0, 0.1844], ["Mn", "4e", 0, 0, 0.4007], ["O", "2b", 0, 0, 0.5], ["O", "4e", 0, 0, 0.3028], ["O", "8g", 0, 0.5, 0.098]], "relaxed_in": "r²SCAN+U (U = 1.7 eV on Mn)", "starting_structure": "a calculated one from the Materials Project"}, "values": {"refractive_index_at_long_wavelengths": 2.31, "electronic_permittivity": 5.35, "refractive_index_at_589_nm": 2.47, "refractive_index_at_589_nm_by_polarisation": {"across c": 2.47, "along c": 2.46}, "birefringence_at_long_wavelengths": 0.019, "birefringence_at_589_nm": 0.013, "abbe_number": null, "onset_of_direct_absorption_at_1_per_μm_eV": 2.85, "onset_above_band_gap_eV": 0.47, "onset_of_direct_absorption_at_10_per_μm_eV": 3.25, "direct_absorption_at_589_nm_per_μm": 0, "efficiency_of_an_ideal_solar_cell_0.5_μm_thick_by_direct_absorption_percent": 6.0}, "ground_state": {"method": "r²SCAN+U", "program": "dft", "energy_above_hull_meV_per_atom": 24, "magnetic_order": "antiferromagnetic"}, "notes_on_the_results": {"notes": ["Every transition is moved up by 1.14 eV, which makes the least direct gap 2.37 eV, as in HSE06. That is also its band gap.", "The transition across r²SCAN+U's least direct gap is forbidden or nearly so: its Kane energy 2|p|²/m is under 0.01 eV. The first transition at that point whose mean Kane energy is 1 eV or more lies 0.73 eV higher.", "Direct absorption that is under 1 per μm, but can still matter in a thick piece, begins at the least direct gap of 2.37 eV.", "Some polarisation reaches 1 per μm at 2.80 eV, and at 3.24 eV all of them do, a spread of 0.44 eV. By axis, it is first reached at 2.82 eV across c and 3.24 eV along c.", "Up to 9 eV, the mean ε₂, smoothed, has peaks of 5.7 at 4.0 eV, 6.4 at 5.6 eV and 4.8 at 6.8 eV.", "The mean index rises by 0.1618 from 656 to 486 nm, for an Abbe number of 9.1, which doesn't count, since the crystal absorbs at or near those wavelengths.", "Sunlight (AM1.5G) offers 7.9 mA/cm² above the band gap of 2.37 eV, of which a film 500 nm thick on a mirror, with no reflection at its front, absorbs 3.2. With only the radiative loss of a perfect absorber with that gap, a film's efficiency would be 6.0%.", "The remaining notes are on the crystal's structure and ground state.", "Another structure of this formula, a measured one (COD 2012432) in space group Cmc2_1, lies 18 meV per atom below the crystal."]}, "run_times": {"this_property": ["HSE06 single point (24 atoms, 36 k-points, spin-polarised): 36 s on 16 vCPUs (AMD EPYC).", "r²SCAN+U single point with independent-particle optics, 2 runs (24 atoms, 189 k-points, spin-polarised): 29 s (1 k-point for the optics, 80 empty bands) and 14 min (113 empty bands) on 16 vCPUs (AMD EPYC).", "Together these used 4.0 vCPU-hours."]}}